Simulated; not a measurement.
{"formula": "Pa4NpO10", "space_group": "R-3m", "property": "band gap", "method": {"name": "HSE06, without phonons or spin–orbit coupling", "program": "dft", "known_error": "In our tests on four magnetic dioxides of actinides, HSE06 missed the measured gap by 0.3 eV on average."}, "notes": ["HSE06 with spin–orbit coupling isn't set up here for magnets.", "Spin–orbit coupling, which is left out, splits a partly filled f shell, and may change this gap markedly.", "The remaining notes are on the crystal's structure and ground state.", "Few compounds of Pa have been made, so a missing competing phase is likelier than usual.", "A partly filled 5f shell has several states in r²SCAN, and a calculation can end in one that is up to 0.1 eV per atom above the lowest, with another gap and another ranking of the magnetic orders.", "The ground state's moments on protactinium and neptunium are the spins alone, without the orbital moments that spin–orbit coupling brings. The real moments on protactinium and neptunium, and their order, may be quite different, or they may vanish.", "r²SCAN can give a metal moments that are too large, or that the real one lacks, and can choose the wrong order."], "caution": "Some of these results are doubtful; see the notes after them.", "structure": {"cell": {"a": 3.881, "c": 47.195}, "sites": [["Pa", "6c", 0, 0, 0.2001], ["Pa", "6c", 0, 0, 0.3996], ["Np", "3a", 0, 0, 0], ["O", "6c", 0, 0, 0.0529], ["O", "6c", 0, 0, 0.1501], ["O", "6c", 0, 0, 0.2491], ["O", "6c", 0, 0, 0.353], ["O", "6c", 0, 0, 0.4505]], "relaxed_in": "r²SCAN", "starting_structure": "a calculated one from the Alexandria database"}, "values": {"band_gap_eV": 0.39, "gap_type": null, "least_direct_gap_eV": null, "band_gap_with_spin_orbit_eV": null}, "ground_state": {"method": "r²SCAN", "program": "dft", "energy_above_hull_meV_per_atom": 7, "band_gap_eV": 0.0, "magnetic_order": "ferromagnetic", "kind_of_order_is_decided_in_this_method": false}, "notes_on_the_results": {"notes": ["Whether the gap is direct is left open, since the calculated cell, of 30 atoms, is nearly 2 copies of a smaller one, whose bands it folds together.", "HSE06's state is the lower of two that were found with the d or f orbitals filled differently, by 3 meV per atom.", "The remaining notes are on the crystal's structure and ground state.", "One structure of this formula that might lie lower, Pa₄NpO₁₀ (structure by analogy, space group C2/m, with 30 atoms in its primitive cell), went uncalculated, so the energy above the hull may be too low.", "A distortion to a lower symmetry strains the crystal by up to 0.2%, which is averaged out in the structure that is given.", "r²SCAN puts the filled 5f levels of protactinium and neptunium too high and the empty ones too low, which can close a gap, and then makes its magnetic order unreliable. Such salts are usually insulators, so the real crystal may well have a gap."]}, "run_times": {"this_property": ["HSE06 single point with band energies, 3 runs (30 atoms, 42 k-points, spin-polarised): from 2.7 h (bands at 7 k-points) to 4.5 h (bands at 13 k-points) on 32 vCPUs (Intel Xeon), summing to 10 h.", "PBEsol+U single point, with its SCF unconverged (30 atoms, 8 k-points, spin-polarised): 19 min on 4 vCPUs (Intel Xeon).", "PBEsol+U single point, with its SCF unconverged (30 atoms, 8 k-points, spin-polarised): 7.7 min on 16 vCPUs (Intel Xeon).", "PBEsol+U single point (30 atoms, 8 k-points, spin-polarised): 8.2 min on 16 vCPUs (AMD EPYC).", "PBEsol+U single point (30 atoms, 8 k-points, spin-polarised): 2.1 min on 4 vCPUs (Intel Xeon).", "PBEsol+U search for the lowest filling of the orbitals (30 atoms, 8 k-points, spin-polarised, light settings): 8.0 min on 16 vCPUs (Intel Xeon).", "Together these used 342 vCPU-hours."]}}